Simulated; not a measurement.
{"material": "amorphous Si₅₀La₃₉Zr₁₁ oxide", "nominal_atomic_percent": {"La": 13.9, "O": 64.35, "Si": 17.83, "Zr": 3.92}, "how_its_cells_were_made": "The learned potential PET-MAD-S 1.6 cooled 6 melts of about 101 atoms (starting temperature 3600 to 4200 K) at 80 to 93 K/ps, with its pressure corrected to DFT's, to 45% of their starting temperature, and then to 300 K in a few ps. VASP, in r²SCAN+rVV10 without spin, then relaxed each glass's atoms and volume at 0 K. Springs kept the hot anions from pairing. So fast a quench leaves more disorder than a real glass has, and the composition may really crystallise or unmix.", "cell": "Number 6 of 6. One cell's values scatter about the glass's.", "atoms_in_the_cell": {"La": 14, "O": 65, "Si": 18, "Zr": 4}, "structure": {"method": "A learned potential's quench, last relaxed in r²SCAN+rVV10 by our DFT code.", "cubic_cell_side_angstrom": 11.323, "positions_angstrom": {"La": [[0.49, 6.71, 1.13], [2.59, 2.23, 9.09], [6.02, 9.69, 1.7], [6.27, 8.89, 5.92], [5.98, 1.94, 6.84], [9.81, 2.2, 8.67], [5.77, 2.08, 10.97], [10.95, 11.06, 2.96], [3.2, 6.1, 4.63], [10.91, 4.0, 4.03], [11.06, 10.11, 10.19], [7.86, 7.04, 9.84], [2.06, 8.03, 7.78], [7.49, 5.99, 2.3]], "O": [[1.74, 4.01, 5.15], [5.68, 11.01, 11.23], [4.72, 2.04, 2.44], [4.83, 3.0, 9.02], [1.19, 8.67, 0.15], [7.78, 2.81, 1.07], [8.39, 5.24, 0.1], [8.49, 5.24, 5.94], [8.86, 4.37, 3.23], [9.07, 10.66, 4.44], [3.73, 4.52, 3.1], [7.49, 7.13, 4.43], [0.31, 3.64, 8.54], [1.33, 2.64, 0.03], [9.86, 9.95, 1.2], [0.66, 6.46, 8.58], [3.99, 10.98, 3.12], [1.77, 1.81, 6.69], [8.71, 7.97, 6.47], [5.31, 5.97, 9.84], [11.18, 9.34, 7.77], [6.31, 3.94, 3.14], [6.27, 4.55, 7.18], [4.39, 9.25, 7.54], [0.68, 0.59, 8.59], [6.59, 10.04, 4.07], [2.25, 10.57, 6.7], [11.09, 0.21, 6.06], [1.37, 7.3, 5.76], [3.23, 1.77, 4.61], [7.62, 0.41, 2.43], [8.47, 5.35, 8.52], [7.88, 2.96, 9.88], [3.25, 1.1, 11.13], [7.25, 1.38, 4.74], [9.98, 1.99, 3.39], [0.17, 4.33, 1.78], [1.6, 9.81, 3.21], [3.86, 6.38, 6.96], [2.61, 4.7, 9.04], [3.2, 7.1, 11.19], [3.11, 9.5, 9.99], [3.94, 8.44, 3.92], [3.94, 0.31, 8.41], [8.3, 2.96, 7.12], [9.11, 11.19, 9.24], [10.09, 3.13, 11.1], [0.56, 5.01, 10.71], [3.86, 3.34, 6.62], [7.69, 8.27, 0.95], [4.95, 11.22, 6.01], [3.49, 9.21, 1.41], [6.53, 0.42, 8.7], [5.03, 3.92, 0.76], [10.26, 6.47, 4.81], [1.06, 6.73, 3.38], [0.7, 0.19, 0.53], [8.07, 10.58, 6.88], [5.41, 8.36, 10.69], [10.91, 8.92, 4.65], [5.48, 6.66, 1.27], [9.82, 7.35, 2.04], [7.06, 9.28, 8.88], [2.13, 1.4, 2.3], [9.82, 8.02, 10.8]], "Si": [[7.65, 11.27, 4.0], [3.53, 1.21, 3.14], [4.9, 3.73, 2.35], [2.78, 8.7, 0.02], [0.18, 3.72, 0.32], [0.99, 5.01, 9.08], [1.04, 0.36, 7.01], [9.3, 8.47, 0.99], [8.73, 6.74, 5.4], [3.13, 9.54, 3.05], [7.89, 4.54, 7.27], [8.49, 3.64, 11.2], [7.77, 10.71, 8.47], [4.85, 6.87, 11.14], [2.64, 2.81, 5.7], [3.86, 10.73, 7.06], [0.26, 7.46, 4.6], [1.91, 1.22, 0.68]], "Zr": [[5.12, 10.09, 9.59], [8.0, 2.55, 3.07], [4.52, 4.93, 8.21], [9.95, 9.76, 6.26]]}}, "density": {"method": "The volume that VASP's r²SCAN+rVV10 gave after the learned potential's quench.", "known_error": "It was 4% from the measured density (root mean square) in 45 oxide glasses and dense films.", "g_per_cm3": 4.41}, "thermal_conductivity": {"method": "Calculated by the harmonic theory of Allen and Feldman, in r²SCAN+rVV10 without spin, by our plane-wave PAW DFT code. That relaxed the cell's atoms again at its volume, to 0.003 eV/Å, and found its force constants by perturbation theory, at 500 eV and Γ. They were interpolated to 4×4×4 wavevectors, with the long-ranged forces of the Born charges. A mode's diffusivity sums its couplings to the others by the heat flux, and we gave that sum's delta function a Gaussian's standard deviation of 1.1 meV, which is four spacings of the lower half of the modes. The modes have Bose–Einstein statistics, and the structure is frozen at every temperature. Anharmonicity, the long free paths of sound waves, any electrons' heat and a film's interfaces are left out.", "known_error": "It usually reads low, and it failed its check on films. For about 55 bulk oxide glasses at room temperature, it gave a median 0.8 of the measured value, and 0.65 to 1.1 for eight in ten. About a quarter of those were measured as diffusivities, which we multiplied by our own heat capacities. For 19 oxide and nitride films the median was 0.8 too, but that range was 0.5 to 1.6, and it predicted the changes between one laboratory's films no better than assuming none. In–Zn and In–Ga–Zn oxides read 0.45 to 0.75, and no oxide of Hf or Zr could be checked. Other temperatures are nearly unchecked, and the cold values can be much lower still, as Si₃N₄'s was at 100 K.", "at_300_k_w_per_m_k": 0.632, "along_x_y_and_z_at_300_k_w_per_m_k": [0.65, 0.627, 0.619], "by_temperature_w_per_m_k": {"100 K": 0.367, "150 K": 0.473, "200 K": 0.544, "250 K": 0.595, "300 K": 0.632, "400 K": 0.683, "500 K": 0.713, "600 K": 0.733}}, "dielectric_response": {"method": "Perturbation theory in r²SCAN+rVV10 by our DFT code, on a shifted 2×2×2 mesh, with the ions' part from the harmonic modes at Γ. One soft mode can dominate that part in a cell.", "known_error": "These weren't themselves checked against measurements. In 356 oxide cells both constants were a median 2% above those of a method in VASP, whose static constant erred by about 25% against measured oxides. That one was 1.6 to 1.8 times too high for five of nine films with much La or Zr, and only 0.4 to 0.6 of the four highest measured constants, those of Nb₂O₅, SrTa₂O₆, LaLuO₃ and a bismuth borate.", "electronic_dielectric_constant": 3.25, "static_dielectric_constant": 14.6, "mean_born_charges_e": {"La": 4.07, "O": -2.07, "Si": 3.24, "Zr": 4.76}}, "run_times": ["r²SCAN+rVV10 relaxation, perturbation theory with a field and Allen–Feldman sums in our DFT code (101 atoms): 532 s on 16 vCPUs (AMD EPYC)."]}